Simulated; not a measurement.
{"formula": "BiNiO3", "space_group": "R3", "property": "phonon spectrum", "method": {"name": "harmonic phonons by finite displacements in r²SCAN+U", "program": "The DFT code for the forces and phonopy 4.13 for the interpolation, with our own scripts for the force constants and sums", "known_error": "In our tests of r²SCAN on magnetic insulators, mostly with a U, the highest optical frequency at Γ, without any longitudinal shift, was typically 1% from the measured one and at worst 35% (17 crystals), and the entropy, which lacks the spins' part, up to 22% too low (4)."}, "notes": ["The force constants are from frozen waves at 4 distinct wavevectors, on a superlattice that is at least 10 Å across.", "The LO–TO splitting is from Born charges and ε∞ found by perturbation theory with PBEsol+U, on the crystal as relaxed in PBEsol+U, with a U of 6.2 eV on Ni, so the longitudinal modes and the highest frequency are less sure than the rest.", "The optical frequencies at Γ are without the shift of the longitudinal modes.", "The sums over the modes are given whether or not the crystal survives to each temperature, and leave out anharmonicity, thermal expansion and the spins' part.", "The forces are those of its calculated ferrimagnetic order at 0 K.", "An instability between the calculated wavevectors could be missed, as could a weak one to a uniform strain.", "The Debye temperature is that of a Debye spectrum with the same mean frequency, and can lie far from the usual one, which rests on the sound waves.", "The dispersion's lines are in the reciprocal axes of the conventional cell, and run from Γ up to the wave that doubles the primitive cell. A point with * is interpolated, which is least sure for the lowest branches, and can make a real mode imaginary. At ζ = 0 the longitudinal modes have their shift for that direction.", "Wavevectors q are in the reciprocal axes of the conventional cell.", "The vibrations are calculated without spin–orbit coupling, which can shift them with such heavy atoms.", "The remaining notes are on the crystal's structure and ground state.", "In our tests on oxides of divalent Mn or Ni, the gap in r²SCAN with a U was mostly too narrow, by up to 1.8 eV.", "r²SCAN+U can choose the wrong magnetic order, or give one to a crystal that really has none."], "structure": {"cell": {"a": 5.439, "c": 14.417}, "sites": [["Bi", "3a", 0, 0, 0], ["Bi", "3a", 0, 0, 0.4866], ["Ni", "3a", 0, 0, 0.205], ["Ni", "3a", 0, 0, 0.7015], ["O", "9b", 0.0343, 0.6861, 0.2758], ["O", "9b", 0.0787, 0.356, 0.7708]], "relaxed_in": "r²SCAN+U (U = 2.4 eV on Ni)", "starting_structure": "a calculated one from the Alexandria database"}, "values": {"has_imaginary_modes": false, "highest_frequency_cm-1": 557, "optical_frequencies_at_gamma_cm-1": [113, 117, 117, 169, 191, 191, 238, 238, 245, 255, 255, 274, 307, 307, 310, 359, 359, 400, 406, 406, 423, 456, 456, 505, 505, 536, 545], "highest_longitudinal_frequency_at_gamma_cm-1": 555, "frequencies_at_zone_boundary_cm-1": {"q = (1/2, 0, 1/2)": [65, 79, 82, 92, 108, 124, 174, 194, 201, 212, 218, 231, 236, 262, 274, 301, 319, 340, 351, 360, 389, 413, 423, 437, 461, 496, 510, 524, 543, 554], "q = (0, 1/2, 1)": [66, 71, 77, 93, 111, 137, 158, 171, 192, 213, 220, 228, 240, 263, 287, 315, 322, 335, 350, 377, 394, 409, 420, 440, 468, 490, 502, 522, 545, 553], "q = (0, 0, 3/2)": [76, 76, 82, 95, 95, 117, 186, 192, 192, 216, 231, 231, 251, 251, 284, 313, 313, 327, 365, 365, 402, 402, 434, 436, 436, 512, 512, 519, 532, 555]}, "dispersion_cm-1": {"(ζ, 0, 0)": {"ζ = 0": [0, 0, 0, 113, 117, 130, 169, 191, 194, 238, 238, 245, 255, 256, 274, 307, 310, 326, 359, 379, 400, 406, 423, 455, 456, 485, 505, 533, 536, 545], "ζ = 3/4*": [63, 67, 85, 103, 107, 119, 169, 188, 195, 217, 227, 235, 248, 257, 285, 304, 309, 336, 352, 370, 392, 414, 421, 447, 458, 485, 511, 520, 544, 554], "ζ = 3/2": [66, 71, 77, 93, 111, 137, 158, 171, 192, 213, 220, 228, 240, 263, 287, 315, 322, 335, 350, 377, 394, 409, 420, 440, 468, 490, 502, 522, 545, 553]}, "(ζ, ζ, 0)": {"ζ = 0": [0, 0, 0, 113, 117, 130, 169, 191, 194, 238, 238, 245, 255, 256, 274, 307, 310, 326, 359, 379, 400, 406, 423, 455, 456, 485, 505, 533, 536, 545], "ζ = 1/3*": [72, 77, 81, 94, 110, 120, 162, 188, 198, 215, 218, 230, 241, 262, 278, 309, 323, 345, 356, 360, 385, 409, 420, 433, 461, 490, 514, 524, 541, 557], "ζ = 1/2": [66, 71, 77, 93, 111, 137, 158, 171, 192, 213, 220, 228, 240, 263, 287, 315, 322, 335, 350, 377, 394, 409, 420, 440, 468, 490, 502, 522, 545, 553]}, "(0, 0, ζ)": {"ζ = 0": [0, 0, 0, 117, 117, 117, 181, 191, 191, 238, 238, 245, 255, 255, 305, 307, 307, 317, 359, 359, 406, 406, 415, 456, 456, 505, 505, 505, 538, 555], "ζ = 3/4*": [46, 50, 70, 105, 112, 114, 180, 188, 194, 229, 235, 235, 247, 260, 298, 300, 319, 322, 355, 362, 401, 416, 424, 442, 447, 499, 510, 519, 537, 556], "ζ = 3/2": [76, 76, 82, 95, 95, 117, 186, 192, 192, 216, 231, 231, 251, 251, 284, 313, 313, 327, 365, 365, 402, 402, 434, 436, 436, 512, 512, 519, 532, 555]}}, "density_of_states": {"bin_width_cm-1": 40, "percent_of_modes": [0, 7, 10, 3, 10, 10, 8, 7, 8, 6, 9, 5, 7, 10]}, "mean_frequency_cm-1": 299, "mean_frequency_by_element_cm-1": {"Bi": 125, "Ni": 217, "O": 385}, "debye_temperature_of_the_mean_frequency_K": 574, "widest_gap_cm-1": 21, "branch_groups": [{"branches": 6, "range_cm-1": [0, 137], "kinetic_energy_percent": {"Bi": 80, "Ni": 11}}, {"branches": 19, "range_cm-1": [158, 469], "kinetic_energy_percent": {"O": 66, "Ni": 28}}, {"branches": 5, "range_cm-1": [482, 557], "kinetic_energy_percent": {"O": 97}}], "zero_point_energy_meV_per_atom": 55.6, "vibrational_free_energy_meV_per_atom": {"50 K": 55, "100 K": 53, "200 K": 42, "298 K": 23, "600 K": -74, "1000 K": -259}, "vibrational_entropy_J_per_K_mol_atoms": {"50 K": 1.8, "100 K": 6.0, "200 K": 14.9, "298 K": 22.5, "600 K": 38.1, "1000 K": 50.4}, "isochoric_heat_capacity_J_per_K_mol_atoms": {"50 K": 3.6, "100 K": 9.0, "200 K": 16.9, "298 K": 20.5, "600 K": 23.7, "1000 K": 24.5}, "isochoric_specific_heat_at_298_K_J_per_g_K": 0.325, "mean_on_site_force_constant_N_per_m": {"Bi": 279, "Ni": 183, "O": 152}, "rms_displacement_along_one_axis_at_298_K_Å": {"Bi": 0.07, "Ni": 0.072, "O": 0.084}, "rms_displacement_along_one_axis_at_0_K_Å": {"Bi": 0.029, "Ni": 0.039, "O": 0.057}, "rms_displacement_by_axis_at_298_K_Å": {"Bi": {"c": 0.073, "perpendicular to c": 0.068}, "Ni": {"c": 0.076, "perpendicular to c": 0.069}, "O": {"c": 0.09, "perpendicular to c": 0.082}}}, "ground_state": {"method": "r²SCAN+U", "program": "dft", "energy_above_hull_meV_per_atom": 37, "magnetic_order": "ferrimagnetic"}, "notes_on_the_results": {"notes": ["The zone's boundary is listed only where a wave doubles the cell. The softest mode there has 65% of its kinetic energy on Bi, 23% on O and 12% on Ni. O moves furthest.", "The remaining notes are on the crystal's structure and ground state.", "Its opposed Ni moments are equal, as in an antiferromagnet, and it counts as ferrimagnetic only because no symmetry relates their sites."]}, "run_times": {"this_property": ["r²SCAN+U single point, 93 runs (spin-polarised): from 20 s (10 atoms, 8×8×8 k-mesh) to 2.8 min (20 atoms, 256 k-points) on 16 vCPUs (AMD EPYC), summing to 2.6 h.", "PBEsol+U single point, 3 runs (10 atoms, spin-polarised): from 14 s (98 k-points) to 39 s (400 k-points) on 4 vCPUs (AMD EPYC), summing to 85 s.", "PBEsol+U relaxation (10 atoms, 162 k-points, spin-polarised, 6 steps): 12 s on 16 vCPUs (AMD EPYC).", "PBEsol+U single point with band energies (10 atoms, 7×7×7 k-mesh, bands at 174 k-points, spin-polarised): 39 s on 16 vCPUs (AMD EPYC).", "PBEsol+U single point with band energies, 2 runs (10 atoms, 7×7×7 k-mesh, spin-polarised): 31 s (bands at 15 k-points) and 37 s (bands at 33 k-points) on 4 vCPUs (AMD EPYC).", "PBEsol+U DFPT permittivity and Born charges with their ground state (10 atoms, 6×6×6 k-mesh, 6×6×6 k-mesh for the field's response in a reduced basis, 800-point k-mesh for the sum of the electric susceptibility, spin-polarised): 4.0 min on 16 vCPUs (AMD EPYC).", "phonopy, phonon spectrum and thermal properties from given force constants (10 atoms): 7 s on 4 vCPUs (AMD EPYC).", "phonopy, phonon density of states from given force constants (10 atoms): 5 s on 4 vCPUs (AMD EPYC).", "phonopy, phonon dispersion from given force constants (10 atoms): 2 s on 4 vCPUs (AMD EPYC).", "Together these used 44 vCPU-hours."]}}